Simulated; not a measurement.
{"formula": "W3MoSe6S2", "space_group": "P3m1", "property": "band gap", "method": {"name": "HSE06, without phonons or spin–orbit coupling, but for the values that name the coupling", "program": "dft"}, "notes": ["The change that spin–orbit coupling makes to the gap is from HSE06 made self-consistent with it.", "In our tests on 16 gaps under 4 eV, HSE06 with the coupling was 0.2 eV narrower than measured on average, and it can be 1 eV narrower in an ionic crystal."], "structure": {"cell": {"a": 3.266, "c": 25.963}, "sites": [["W", "1a", 0, 0, 0], ["W", "1a", 0, 0, 0.5003], ["W", "1b", "1/3", "2/3", 0.2459], ["Mo", "1b", "1/3", "2/3", 0.7543], ["Se", "1a", 0, 0, 0.1813], ["Se", "1a", 0, 0, 0.3105], ["Se", "1a", 0, 0, 0.69], ["Se", "1a", 0, 0, 0.8187], ["Se", "1b", "1/3", "2/3", 0.4357], ["Se", "1b", "1/3", "2/3", 0.565], ["S", "1b", "1/3", "2/3", 0.059], ["S", "1b", "1/3", "2/3", 0.941]], "relaxed_in": "r²SCAN+rVV10", "starting_structure": "a calculated one from the Alexandria database"}, "values": {"band_gap_eV": 0.95, "gap_type": "indirect", "valence_top_at": "Γ", "conduction_bottom_at": "K", "least_direct_gap_eV": 1.06, "least_direct_gap_at": "K", "band_gap_with_spin_orbit_eV": 0.79, "gap_type_with_spin_orbit": "direct, or nearly so", "least_direct_gap_with_spin_orbit_eV": 0.79}, "ground_state": {"method": "r²SCAN+rVV10", "program": "dft", "energy_above_hull_meV_per_atom": 12, "band_gap_eV": 0.64, "band_gap_with_spin_orbit_eV": 0.57, "magnetic_order": "none"}, "notes_on_the_results": {"on_the_method": {"known_error": "In our tests on 27 semiconductors to which it gave under 1 eV, HSE06 missed the measured gap by 0.2 eV on average."}}, "run_times": {"this_property": ["HSE06 single point with band energies, 2 runs (12 atoms): 26 s (25 k-points, bands at 1 k-point) and 1.9 min (144 k-points, bands at 3 k-points) on 16 vCPUs (AMD EPYC).", "HSE06 single point (12 atoms, 144 k-points): 38 min on 16 vCPUs (AMD EPYC).", "HSE06+SOC single point with band energies (12 atoms, 25 k-points, bands at 1 k-point): 1.9 min on 32 vCPUs (AMD EPYC).", "Together these used 12 vCPU-hours."]}}